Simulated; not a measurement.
{"formula": "LuNbO4", "space_group": "I4_1/a", "property": "point defect", "of": {"defect": "F on O's site"}, "method": {"name": "HSE06 supercell at one k-point, with the atoms held where r²SCAN left them after a search in PBEsol, and corrected for its size", "program": "VASP 6.6.1, with our DFT code for the band gap and the permittivities, and pydefect 0.10.1 for the correction"}, "notes": ["Charges from +1 to −1 were calculated, in a supercell of 60 atoms whose images lie 9.8 Å apart. There, at one mean-value k-point, away from Γ, VASP relaxed eleven defect structures with PBEsol, and then, with r²SCAN, the best at each charge that the defect held. A relaxation stops, often at its first step in the second functional, once it is predicted to gain under 4 meV more in the first or 8 meV in the second, and that gain is counted. One that runs out of steps may have up to 50 meV left. The size correction (after Kumagai and Oba) uses a static permittivity of 15 to 23 by axis.", "Only the nearest neighbours are listed, so longer bonds may be left out.", "In such a compound of Nb, HSE06's gap may be too wide as well as too narrow, and the levels' depths err with it.", "The remaining notes are on the crystal's structure and ground state.", "In a wide-gap oxide of Ti, V, Nb, Ta, Mo or W, the gap in r²SCAN is typically 0 to 15% below the measured edge of absorption, by our tests."], "caution": "Some of these results are doubtful; see the notes after them.", "values": {"host_band_gap_eV": 5.35, "stable_charges": [1, 0], "transition_levels": [{"charges": "+1/0", "above_valence_band_eV": 4.01, "below_conduction_band_eV": 1.35}]}, "structure": {"origin_choice": 2, "cell": {"a": 5.134, "c": 10.816}, "sites": [["Lu", "4a", 0, 0.25, 0.125], ["Nb", "4b", 0, 0.25, 0.625], ["O", "16f", 0.1828, 0.0024, 0.2845]], "relaxed_in": "r²SCAN", "starting_structure": "a guess, made by putting other elements into another crystal's structure, and relaxing or resizing it with learned potentials"}, "ground_state": {"method": "r²SCAN", "program": "our DFT code", "energy_above_hull_meV_per_atom": 0, "magnetic_order": "none"}, "notes_on_the_results": {"notes": ["VASP then ran HSE06 on three of the defect's structures and on the perfect cell, with the atoms held. Those are the states that were stable in r²SCAN or might become so, and the hybrid hasn't tested any other charge. The valence-band top is the perfect cell's highest level, moved by r²SCAN's step from its k-point to the true top, and the gap of 5.4 eV is HSE06's by our DFT code.", "As the Fermi level rises through the gap, the defect's charge goes from +1 to 0. (+1/0) lies 4.01 eV above the valence-band top and 1.35 eV below the conduction-band bottom. No negative state was found to be stable in the gap (though the crossing (0/−1) lies only 0.27 eV inside the conduction band).", "Counting from the valence-band top, the study from r²SCAN's energies, in the same gap, has (+1/0) at 4.12 eV.", "At a charge of +1, it has 1 Nb at 2.07 Å and 2 Lu at 2.31 to 2.45 Å, where O had 1 Nb at 1.88 Å and 2 Lu at 2.29 to 2.34 Å. At a charge of 0, with one unpaired electron and 92% of the atoms' spin on one Nb, it has 1 Nb at 2.13 Å and 2 Lu at 2.30 to 2.36 Å, where O had 1 Nb at 1.88 Å and 2 Lu at 2.29 to 2.34 Å.", "At a charge of −1 the extra electrons spread widely from each of the search's usual starting structures that settled in PBEsol, whose conduction band lies too low. So four distorted starting structures were relaxed again at a k-point where that band lies 0.16 eV higher. The lowest structure that kept those electrons localised was relaxed in r²SCAN at the usual k-point, and kept them there too.", "Another form of this crystal is 2 meV per atom lower, so this one may be unstable to a distortion that this supercell can't hold."], "on_the_method": {"known_error": "Twenty donors' levels were 0.13 eV from measured ones on average, but the eight deeper than 0.1 eV were 0.3 off and the worst 1.2."}}, "run_times": {"this_property": ["Our DFT code, r²SCAN single point (12 atoms, 75 k-points): 7 s on 4 vCPUs (AMD EPYC).", "Our DFT code, HSE06 single point with band energies (12 atoms, 32 k-points, bands at 2 k-points): 26 s on 16 vCPUs (AMD EPYC).", "Our DFT code, r²SCAN single point with band energies (12 atoms, 128 k-points, bands at 4 k-points): 8 s on 4 vCPUs (AMD EPYC).", "Our DFT code, r²SCAN DFPT Γ-point phonons, permittivity and Born charges with their ground state (12 atoms, 75 k-points, further k-points of its own for the field's response): 24 s on 16 vCPUs (AMD EPYC).", "pydefect, finite-size charge corrections, 13 runs: 2 to 3 s each on 4 vCPUs (AMD EPYC), summing to 36 s.", "Its runs, timed or not, include those on the perfect crystal, and the semilocal search for the defect's structures."]}}